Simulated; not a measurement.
{"formula": "Ag3Co2Cl8", "space_group": "C2/m", "property": "band gap", "method": {"name": "HSE06, without phonons or spin–orbit coupling", "program": "dft", "known_error": "In our tests HSE06 and r²SCAN disagreed on which magnets are half-metals, as on Co₂MnSi and Co₂FeSi, and we have no test of one spin's gap against measurement."}, "notes": ["HSE06 exaggerates a metal's splitting of the spins, and can make a half-metal of one that really has no such gap, or no moments.", "The calculation keeps the crystal's symmetry, so it could miss a gap that needs orbitals or charges to order, or atoms to pair.", "The remaining notes are on the crystal's structure and ground state.", "r²SCAN+U can choose the wrong magnetic order, or give one to a crystal that really has none."], "caution": "Some of these results are doubtful; see the notes after them.", "structure": {"cell": {"a": 12.575, "b": 7.822, "c": 6.548, "beta": 107.82}, "sites": [["Ag", "2a", 0, 0, 0], ["Ag", "4h", 0, 0.2798, 0.5], ["Co", "4i", 0.3153, 0, 0.8637], ["Cl", "4i", 0.1232, 0, 0.737], ["Cl", "4i", 0.3584, 0, 0.2262], ["Cl", "8j", 0.1223, 0.2587, 0.2571]], "relaxed_in": "r²SCAN+U (U = 2.3 eV on Co)", "starting_structure": "a calculated one from the Alexandria database"}, "values": {"band_gap_eV": 0.0, "gap_of_one_spin_eV": 3.57, "sizes_of_the_largest_moments_within_atomic_spheres_μB": {"Co": 2.57, "Ag": 0.18}}, "ground_state": {"method": "r²SCAN+U", "program": "dft", "energy_above_hull_meV_per_atom": 52, "band_gap_eV": 0.0, "magnetic_order": "ferromagnetic"}, "notes_on_the_results": {"notes": ["It is a half-metal in HSE06: the minority spin has a gap of 3.57 eV, with the Fermi level about 0.2 eV above the gap's lower edge.", "HSE06's state is the lower of two that were found with the d or f orbitals filled differently, by 2 meV per atom.", "In r²SCAN+U it isn't a half-metal.", "The remaining notes are on the crystal's structure and ground state.", "The crystal comes out as a metal with its U, which suits insulators: a U favours moments, and an order of charges or orbitals that would open a gap can be missed."]}, "run_times": {"this_property": ["HSE06 single point with band energies (13 atoms, 60 k-points, bands at 9 k-points, spin-polarised): 2.2 min on 16 vCPUs (Intel Xeon).", "HSE06 single point with band energies (13 atoms, 60 k-points, bands at 9 k-points, spin-polarised): 88 s on 32 vCPUs (Intel Xeon).", "PBEsol+U single point, 2 runs (13 atoms, 8 k-points, spin-polarised): 11 to 12 s each on 4 vCPUs (Intel Xeon).", "PBEsol+U search for the lowest filling of the orbitals (13 atoms, 8 k-points, spin-polarised, light settings): 2.4 min on 4 vCPUs (Intel Xeon).", "Together these used 93 vCPU-minutes."]}}